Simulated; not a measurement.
{"formula": "PtCu2Au8", "space_group": "C2/m", "property": "plasma frequency and Fermi velocity", "method": {"name": "r²SCAN", "program": "The DFT code and BoltzTraP2 26.3.1", "known_error": "In our tests on 28 metals, its plasma frequencies missed the measured ones by 13% in the median and were mostly too high, most of all in the magnets Fe and FeSn, at 1.7 and 2.6 times the measured."}, "notes": ["The sums over the Fermi surface are at 300 K, without spin–orbit coupling. The plasma frequency is Drude's, unscreened. All electrons are taken to have one mean free path λ, which isn't calculated. Correlations that make electrons heavier are left out."], "caution": "Some of these results are doubtful; see the notes after them.", "structure": {"cell": {"a": 14.342, "b": 4.077, "c": 6.416, "beta": 107.38}, "sites": [["Pt", "2a", 0, 0, 0], ["Cu", "4i", 0.2738, 0, 0.36], ["Au", "4i", 0.1007, 0, 0.4605], ["Au", "4i", 0.1816, 0, 0.9158], ["Au", "4i", 0.3551, 0, 0.7967], ["Au", "4i", 0.454, 0, 0.2705]], "relaxed_in": "r²SCAN", "starting_structure": "a calculated one from the Alexandria database"}, "values": {"plasma_frequency_eV": 7.09, "rms_fermi_velocity_1e5_m_per_s": 10.2, "resistivity_times_mean_free_path_1e-16_ohm_m2": 10.3, "lowest_plasma_frequency_eV": 6.98, "highest_plasma_frequency_eV": 7.18, "resistivity_times_mean_free_path_along_best_axis_1e-16_ohm_m2": 10.1, "resistivity_times_mean_free_path_along_worst_axis_1e-16_ohm_m2": 10.6}, "ground_state": {"method": "r²SCAN", "program": "dft", "energy_above_hull_meV_per_atom": 40, "magnetic_order": "none"}, "notes_on_the_results": {"notes": ["The plasma frequency is 7.18 eV along b, 7.10 at 4° from the normal to the ab plane and 6.98 at 4° from a, with a root mean square of 7.09. On their own k-mesh, these sums have 0.30 states per eV and atom at the Fermi level.", "The resistivity times λ is 10.1 × 10⁻¹⁶ Ω m² at 4° from c, 10.3 along b and 10.6 at 4° from the normal to the bc plane, with a harmonic mean of 10.3.", "A check of the slopes at some points suggests that the interpolation makes the plasma frequency about 4% too low."]}, "run_times": {"this_property": ["r²SCAN single point with band energies, 18 runs (11 atoms, 240 k-points): from 16 s (bands at 338 k-points) to 81 s (bands at 320 k-points) on 16 vCPUs, summing to 12 min.", "BoltzTraP2, band interpolation and Boltzmann transport, 4 runs (11 atoms, 5 bands): from 10 s (914 irreducible k-points) to 30 s (2,577 irreducible k-points) on 4 vCPUs (AMD EPYC), summing to 73 s.", "BoltzTraP2, band interpolation and Boltzmann transport (11 atoms, 5 bands, 7,192 irreducible k-points): 2.0 min on 32 vCPUs (AMD EPYC).", "Together these used 4.3 vCPU-hours."]}}